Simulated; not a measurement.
{"property": "XPS core-level shifts at a defect", "host": "zinc-blende ZnS", "formula": "ZnS", "space_group": "F-43m", "defect": "a vacancy of Zn", "symbol": "v_Zn(-2)", "charge": -2, "series": ["Core-level shifts of the host's atoms around native defects in zinc-blende ZnS"], "method": "Every value is calculated by DFT, and not measured, in the plane-wave PAW program VASP 6.6.1. The cell has 216 sites, on a lattice from r²SCAN in our DFT code, with one mean-value k-point, a cutoff of 320 eV, a finer grid for the density than usual and the PAW files S_GW and Zn. The start is the lowest state of this charge in an earlier search of many sites, shapes and spins, in r²SCAN and HSE06. Its relaxation is in the meta-GGA r²SCAN, as a closed shell. That state's bonds, charges and core levels are used to choose at most three atoms, within 5.5 Å of the defect. On that structure, r²SCAN, the screened hybrid HSE06 and the GGA PBEsol give each one's binding energy as the difference of two total energies (ΔSCF), without and with a whole core hole. Its electron leaves the cell, the valence electrons relax, and the atoms and the other core electrons are held. The hole has no spin, and there is no spin–orbit coupling. Such an energy holds a constant of the PAW file, so only its shift is given, from a reference in the same supercell. Our own code aligns each cell with the perfect one by its far atoms' core levels, and takes out the potential of a charged defect's images, as Kumagai and Oba's point charges (Phys. Rev. B 89, 195205) in the crystal's calculated static permittivity. Bader charges are from critic2, with the smooth valence density summed in the whole density's basins, so they can differ from all-electron ones. The warm-ups start from neutral atoms' density, which in a charged cell draws a harmless warning from VASP's mixer (BRMIX).", "definitions": "A positive shift is to a higher binding energy. It's that between two peaks of one sample, with one Fermi level, in the limit of few defects. A defect that moves the Fermi level also moves all the peaks together, which isn't counted. A charged defect's own potential is counted, with no screening by free carriers or by a nearby defect of the other sign. The initial-state part is from the Kohn–Sham core level in the ground state, and the screening part is the rest, which is negative where the electrons screen the hole better than at the reference. The final state is the one that an SCF with a closed shell reached, and there are no satellites, widths or intensities. Few atoms lie beside a dilute defect, so a shift doesn't show that its peak could be seen. A small v is a vacancy.", "lab_check": "This method missed its lab check, whose mark was a mean miss of 25%. On 36 shifts of a host's atom with one or two known bonds changed, r²SCAN's mean miss was 0.63 eV, or 56% of the measured shifts' mean size (59% in HSE06 and 52% in PBEsol). Of the 34 that were measured at 0.3 eV or more, it gave 33 the right sign and 1 almost no shift, but it gave the smaller shift of Si–H in silicon the wrong sign. All are lines of O, C, Si, Ge or As, so no metal's line was checked, and none was measured at a lone defect in a bulk crystal. They are of the same bond at a surface, at an interface or in a film, where its strain, screening and charge differ. Our shift was too large in 13 of the 14 where our defect was charged (mostly O–H), and too small in 15 of the 22 where it was neutral. On 6 shifts between two forms of a guest, mostly in heavily doped or implanted samples, r²SCAN's mean miss was 2.55 eV (89%), with every sign right. Most of that miss is from two shifts in SiO₂ between forms of opposite charge, which it made about 2.5 times too large.", "known_error": "In our tests in r²SCAN, a cell about twice as large moved 35 shifts at 16 charged defects by a mean 0.02 eV (1.5% of their mean size) and at most 0.08, and 12 shifts at 6 neutral ones by a mean 0.04 eV (6%) and at most 0.15, at a deep defect in silicon. A cutoff of 600 eV with harder PAW files for the light elements moved 20 shifts by a mean 0.01 eV (0.7%). Like atoms' core levels in the perfect cells differ by up to 0.04 eV, and mostly by under 0.01, so a shift of under 0.1 eV means little. Searching 61 defects again, with three times the random moves, found a lower state at 7 of their 183 stable charges (4%).", "notes": ["In our tests on a few gas molecules, the frozen core of this PAW file for S made S 2p shifts about 6% larger than all-electron ΔSCF's in PySCF."], "lines": [{"line": "S 2p", "atom": "S4", "which": "the S whose bonds the defect changes most, or one of several such, which is on or near a site of its own, 2.2 Å from the nearest part of the defect", "neighbours_in_r²SCAN": "3 Zn at 2.26 Å", "Bader_charge_in_r²SCAN_e": -0.89, "against": "the line of S in the perfect crystal", "shift_eV": {"r²SCAN": -1.61, "HSE06": -1.65, "PBEsol": -1.51}, "agreement_between_methods": "The three methods agree on the sign. They span 0.14 eV, or 9% of their mean size.", "parts_in_r²SCAN_eV": {"initial_state": -1.65, "screening": 0.04}, "alignment_and_images_included_in_r²SCAN_eV": -0.59, "reference_sites_in_r²SCAN": [{"neighbours": "4 Zn at 2.33 Å", "Bader_charge_e": -0.94}]}, {"line": "Zn 2p", "atom": "Zn12", "which": "of the Zn at and around the defect, the one with the largest initial-state shift, which is on or near a site of its own, 3.7 Å from the nearest part of the defect", "neighbours_in_r²SCAN": "4 S at 2.26 to 2.37 Å", "Bader_charge_in_r²SCAN_e": 0.93, "against": "the line of Zn in the perfect crystal", "shift_eV": {"r²SCAN": -0.92, "HSE06": -0.94, "PBEsol": -0.87}, "agreement_between_methods": "The three methods agree on the sign. They span 0.07 eV, or 8% of their mean size.", "parts_in_r²SCAN_eV": {"initial_state": -0.92, "screening": 0.0}, "alignment_and_images_included_in_r²SCAN_eV": -0.58, "reference_sites_in_r²SCAN": [{"neighbours": "4 S at 2.33 Å", "Bader_charge_e": 0.94}]}], "structure_in_r²SCAN": {"shape": "A 4-fold site of Zn is empty.", "largest_force_eV_per_Å": 0.03, "triplet_above_the_closed_shell_at_this_structure_and_k_point_eV": 2.96, "nearest_and_most_shifted_atoms": {"columns": "atom, x, y and z (Å from the defect's middle), Bader charge (e), and initial-state shift (eV; S 2p and Zn 2p) from its own site in the perfect crystal, or for one of the defect's own atoms from its reference", "rows": ["S1 -1.294 -1.294 1.293 -0.89 -1.65", "S2 -1.295 1.295 -1.295 -0.89 -1.65", "S3 1.296 -1.297 -1.295 -0.89 -1.65", "S4 1.296 1.296 1.297 -0.89 -1.65", "Zn5 -2.631 -0.056 2.629 +0.93 -0.92", "Zn6 -2.630 0.055 -2.630 +0.93 -0.92", "Zn7 -0.056 2.630 -2.631 +0.93 -0.92", "Zn8 -0.057 -2.630 2.631 +0.93 -0.92", "Zn9 -2.630 -2.630 0.056 +0.93 -0.92", "Zn10 2.631 -0.056 -2.630 +0.93 -0.92", "Zn11 2.630 2.632 0.057 +0.93 -0.92", "Zn12 2.631 -2.631 -0.055 +0.93 -0.92", "Zn13 -2.631 2.631 -0.058 +0.93 -0.92", "Zn14 0.055 2.631 2.632 +0.93 -0.92", "Zn15 0.057 -2.632 -2.631 +0.93 -0.92", "Zn16 2.632 0.056 2.632 +0.93 -0.92"]}, "primitive_cell_Å": ["2.6951 -2.6951 0.0000", "-2.6951 0.0000 -2.6951", "2.6951 2.6951 0.0000"], "supercell_matrix": [[-3, 0, 3], [-3, 0, -3], [-3, -6, -3]], "nearest_image_Å": 16.2}, "run_times": ["r²SCAN relaxation in VASP, with core levels and a triplet's single point (215 atoms): 1,676 s on 16 vCPUs (AMD EPYC).", "r²SCAN relaxation of the perfect cell in VASP, with core levels (216 atoms): 794 s on 16 vCPUs (Intel Xeon).", "r²SCAN single point in VASP, and its Bader charges in critic2, 2 runs (215 to 216 atoms): 1,267 to 1,559 s each on 16 vCPUs (AMD EPYC, Intel Xeon).", "r²SCAN single points without a core hole and with each, in VASP, from a semilocal warm-up, 3 runs (215 to 216 atoms): 1,336 to 2,253 s each on 16 vCPUs (AMD EPYC, Intel Xeon).", "HSE06 single point without a core hole, in VASP, from a semilocal warm-up, 2 runs (215 to 216 atoms): 3,442 to 4,919 s each on 16 vCPUs (AMD EPYC).", "HSE06 single point with a core hole, in VASP, from a semilocal warm-up, 4 runs (215 to 216 atoms): 3,780 to 4,294 s each on 16 vCPUs (AMD EPYC, Intel Xeon).", "PBEsol single points without a core hole and with each, in VASP, from a semilocal warm-up, 3 runs (215 to 216 atoms): 1,178 to 1,288 s each on 16 vCPUs (AMD EPYC, Intel Xeon).", "PBEsol single point without a core hole, in VASP, from a semilocal warm-up (216 atoms): 475 s on 16 vCPUs (AMD EPYC)."]}